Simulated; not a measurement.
{"formula": "ScInO", "space_group": "R-3m", "property": "Bader charges", "method": {"name": "r²SCAN, with Bader's analysis of the density", "program": "our DFT code", "known_error": "In our tests on over 100 crystals, our DFT code's and VASP's mean charges of an element differed by 0.01 e in the median, and by about 0.3 e at most, in perchlorates, where our DFT code's match a calculation with all the electrons."}, "notes": ["A Bader charge is not an oxidation state: in a salt it's usually smaller, and in an alloy it also counts how the atoms share the space.", "Our own script averages the atoms' charges, and gives any maximum of the density on a bond between two like atoms of a non-metal or metalloid to those atoms.", "Electrons between the atoms, as in an electride, count as an atom's unless the density has a maximum there."], "structure": {"cell": {"a": 3.458, "c": 30.634}, "sites": [["Sc", "6c", 0, 0, 0.1223], ["In", "6c", 0, 0, 0.3719], ["O", "6c", 0, 0, 0.1951]], "relaxed_in": "r²SCAN", "starting_structure": "a calculated one from the Alexandria database"}, "values": {"mean_charges_e": {"Sc": 1.87, "In": -0.46, "O": -1.41}, "mean_basin_volumes_Å3": {"Sc": 10.2, "In": 29.1, "O": 13.6}}, "ground_state": {"method": "r²SCAN", "program": "our DFT code", "energy_above_hull_meV_per_atom": 102, "magnetic_order": "none"}, "run_times": {"this_property": ["Our DFT code, r²SCAN single point with Bader charges (6 atoms, 784 k-points): 13 s on 4 vCPUs (AMD EPYC)."]}}